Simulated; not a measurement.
{"formula": "RuIrZn6", "space_group": "Pmm2", "property": "Mössbauer parameters", "of": {"nucleus": "99Ru"}, "method": {"name": "r²SCAN", "program": "dft", "known_error": "In our tests its isomer shifts missed 11 measured ones by 0.06 mm/s on average, of a range of 1.9."}, "notes": ["The parameters are for atoms at rest. Velocities are for the γ ray of 89.4 keV. The coupling is eQVzz, for the excited level's tabulated quadrupole moment Q of +231 mb (Stone, IAEA, INDC(NDS)-0833, 2021).", "The isomer shift is against Ru metal, from the density at the nucleus by a straight line that is fitted to the measured shifts of 11 sites. Four of those are complex ions, which we calculated in salts of our own choice. We haven't compared this nucleus's calculated couplings with measured ones.", "Spin–orbit coupling is left out, which can move the gradients at and beside Ir. In our tests it moved some heavy elements' by next to nothing, and Bi's in Bi₂Se₃ by over half."], "values": {"sites": {"Ru": {"isomer_shift_mm_per_s": -0.55, "quadrupole_coupling_mm_per_s": -0.15, "Vzz_1e21_V_per_m2": -1.97, "asymmetry": 0.56, "Vzz_axis": "along c"}}}, "structure": {"cell": {"a": 4.25, "b": 5.255, "c": 4.85}, "sites": [["Ru", "1a", 0, 0, 0], ["Ir", "1d", 0.5, 0.5, 0.3231], ["Zn", "1b", 0, 0.5, 0.0104], ["Zn", "1c", 0.5, 0, 0.3072], ["Zn", "2g", 0, 0.2443, 0.5046], ["Zn", "2h", 0.5, 0.2526, 0.8199]], "relaxed_in": "r²SCAN", "starting_structure": "a calculated one from the Open Quantum Materials Database"}, "ground_state": {"method": "r²SCAN", "program": "dft", "energy_above_hull_meV_per_atom": 28, "magnetic_order": "none"}, "notes_on_the_results": {"notes": ["By Löwdin's projections, Ru's d orbitals hold 8.12 electrons, and dxy + dx²−y² − (dxz + dyz)/2 − dz² is +0.04, with z along the axis of Vzz. These counts move charge from anions to cations, so they compare only between sites with like neighbours, and to about 0.03 electron. A positive imbalance makes Vzz more positive, but uneven p orbitals, which aren't counted, often outweigh it."]}, "run_times": {"this_property": ["r²SCAN single point with electric field gradients, 2 runs (8 atoms): 26 s (1,760 k-points) and 39 s (3,640 k-points) on 16 vCPUs (AMD EPYC).", "r²SCAN single point (8 atoms, 784 k-points): 51 s on 4 vCPUs (AMD EPYC).", "Together these used 21 vCPU-minutes."]}}